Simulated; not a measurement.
{"fragment": "OH", "formula": "HO", "covered_by": "CH3C*, 6 in the cell, or 6.0 a nm²", "face": "Rh(111)", "about": "Part of a network of reactions for the thermal atomic layer deposition of Rh on itself. The slab was cut from the crystal at rev-vdW-DF2's lattice (a = 3.811 Å), and is 6.6 Å thick, with its lowest 50% of atoms held. In rev-vdW-DF2's tests of this slab with Cl, CO and an adatom, a finer k-mesh than the energies' moved an energy of adsorption by up to 0.01 eV (0.6%), a wider cell (where the site was the same) by 0.04 eV (2.1%), and more held layers by 0.06 eV (3.0%), where the percentages are of those energies' mean size. The clean slab has no moment in rev-vdW-DF2, but r²SCAN+rVV10 has a magnetic state that is 3 meV an atom lower, which isn't used.", "method": "Plane-wave PAW DFT in our DFT code. rev-vdW-DF2 made the structures and vibrations, from starts that learned potentials proposed, and r²SCAN+rVV10, optB88-vdW and RPBE are single points on those structures. optB88-vdW is close kin to rev-vdW-DF2, so their agreement shows little. RPBE has no dispersion, so it binds large fragments too weakly, to the slab and to each other. A star marks what is adsorbed. Energies are electronic, with no zero-point energy unless they say so. PET-MAD ran with D3 dispersion. The slab is Rh64, with its lowest 32 atoms held, in a cell of 1.01 nm² by 22.5 Å, with a dipole correction. Its k-mesh is 2×2 shifted for structures and 3×3 shifted for energies, which are extrapolated from a Gaussian smearing of 0.2 eV. Each energy had a search for lower electronic states. rev-vdW-DF2's also tested for a magnet, and the other methods have spin only where it found one. In a bond or a structure the slab's atoms are marked (s) and the layer's (l), and z is from the slab's highest atom under the layer alone. Atoms count as bonded within 1.22 times the sum of their covalent radii plus 0.1 Å, and hollows of different stacking aren't told apart. Wavenumbers are with the slab held still, so by the reduced mass the stretch of a bond to one of its atoms is too low, by up to about half where that atom is much the lighter. The layer is held still too, so the stretch of a heavy atom's bond to one of its light atoms can be several times too low. The layer's copies are spectators, and whatever the equation names is added to them. Every structure has that same count, which stay whole on the slab but are arranged anew, and its energy is taken against the layer alone, as its own search arranged it, which needn't be the lowest way. What is added can squeeze the spectators into the rest of a small cell, which can cost more than on a wide face at this coverage. Only a metal atom that is added, bare or in a complex, may bond to spectators, and not if one of its ligands is their like. Any other bond to one counts as another species, and so as another step. Whether such a layer would form, or last at a process's temperature, isn't tested here.", "the_layer_alone_in_rev-vdW-DF2": {"copies_by_their_bonds": {"C to 3 Rh": 6}}, "known_errors": ["Against 9 binding energies of H, O and small molecules on Ru, Rh and Ir, derived from measurements, the mean absolute error was 0.33 eV (29% of the mean size) in rev-vdW-DF2, 0.49 (43%) in r²SCAN+rVV10, 0.33 (29%) in optB88-vdW and 0.29 (25%) in RPBE. In rev-vdW-DF2, all of them were too strong. RPBE's error is mostly that of NH₃ and two alkanes, which it binds too weakly or not at all. In rev-vdW-DF2, 7 differences between them of over 0.2 eV (0.61 on average) were 25% off, and 100% had the right sign. So rev-vdW-DF2 missed our pass mark (0.2 eV and 25%, with differences under 50% off and 85% right in sign). Trends between faces are barely tested. No measured case had a halogen, a precursor or a large ligand, or was on Mo or a compound.", "That check is of clean faces. Among spectators only two values were checked, water's binding among O on Ru and CO's barrier to burning among O on Rh (with 0.44 of a layer, against the measured 0.5), and the mean absolute error was 0.18 eV (20% of the mean size) in rev-vdW-DF2, 0.33 (37%) in r²SCAN+rVV10, 0.18 (21%) in optB88-vdW and 0.27 (30%) in RPBE. These are too few for a pass.", "A lower arrangement may exist. A fragment that is no step's reactant has seldom had such a start.", "Of 161 random states and tops on covered faces, a search twice as long from another seed found one lower by over 0.1 eV for 29 (18%), by 1.12 eV at most, and only a higher one for 25. It found one for 1 of the 2 that had none.", "In 14 random cases with no spin in the narrower cells, VASP's r²SCAN+rVV10 gave the saddles' heights over their two ends within 0.008 eV of this program's on average (1.0% of their mean size), and 0.04 eV at worst."], "search": "The learned potential PET-MAD relaxed 56 starts, and then 48 changes to the lowest. Some were set aside, as a spectator broke up (1 start); it bonded to a spectator (1 start). Another learned potential relaxed the lowest again. DFT relaxed 5 of the proposed structures.", "reaction": "H2O(g) → OH* + 0.5 H2(g)", "its_energy_eV": {"covered": {"rev-vdW-DF2": 0.17, "r²SCAN+rVV10": 0.04, "optB88-vdW": 0.12, "RPBE": 0.72, "range": "0.68 eV, 259% of their mean size (0.13 eV without RPBE)", "signs": "agree"}, "clean": {"rev-vdW-DF2": -0.02, "r²SCAN+rVV10": -0.18, "optB88-vdW": -0.05, "RPBE": 0.53}}, "rise_from_the_clean_face_eV": {"rev-vdW-DF2": 0.19, "r²SCAN+rVV10": 0.23, "optB88-vdW": 0.16, "RPBE": 0.19, "range": "0.07 eV, 36% of their mean size (0.07 eV without RPBE)", "signs": "agree"}, "in_rev-vdW-DF2": {"bonded": "O to 2 Rh", "bonded_on_the_clean_face": "O to 3 Rh", "bonds_to_the_slab_Å": {"O1–Rh(s)": [2.12, 2.19]}, "own_bonds_Å": {"O1–H2": 0.98}, "bader_charge_e": -0.46, "bader_charges_e": {"O1": -0.98, "H2": 0.52}, "work_function_eV": {"the_layer_alone": 3.76, "with_it": 3.75}, "wavenumbers_cm-1": "168 222 372 663 676 3535", "to_the_nearest_spectators_Å": ["O1–H(l) 2.54", "H2–C(l) 3.02", "O1–C(l) 3.07"], "structure_Å": "O1 0.00 0.00 1.65; H2 0.75 0.53 2.00; Rh(s) 0.79 -1.29 0.07; Rh(s) -0.58 1.00 -0.12; H(l) -0.94 -2.01 2.90; C(l) 3.35 1.91 2.67; C(l) 2.20 -2.10 1.24"}, "run_times": ["a search for a fragment's layers with the learned potential PET-MAD (124 atoms): 2,012 s on 16 vCPUs (AMD EPYC).", "anneals by molecular dynamics, and relaxations with a learned potential, and not DFT (94 atoms): 91 s on one shared H100.", "relaxations with a learned potential, and not DFT, 2 runs (94 to 96 atoms): 1 s each on one shared H100.", "rev-vdW-DF2 relaxation of a slab in our DFT code, 9 runs (94 to 96 atoms): 40 to 132 s each on 16 vCPUs (AMD EPYC, Intel Xeon).", "rev-vdW-DF2 single point on a slab in our DFT code, with a search for lower electronic states, 4 runs (94 to 96 atoms): 53 to 613 s each on 16 vCPUs (AMD EPYC).", "a search for a fragment's poses with the learned potential PET-MAD (66 atoms): 67 s on 16 vCPUs (AMD EPYC).", "a search for a fragment's poses among spectators with the learned potential PET-MAD (96 atoms): 342 s on 16 vCPUs (Intel Xeon).", "r²SCAN+rVV10 single point on a slab in our DFT code, with a search for lower electronic states, 2 runs (94 to 96 atoms): 163 to 628 s each on 16 vCPUs (AMD EPYC, Intel Xeon).", "optB88-vdW single point on a slab in our DFT code, with a search for lower electronic states, 2 runs (94 to 96 atoms): 43 to 157 s each on 16 vCPUs (AMD EPYC, Intel Xeon).", "RPBE single point on a slab in our DFT code, with a search for lower electronic states, 2 runs (94 to 96 atoms): 45 to 87 s each on 16 vCPUs (AMD EPYC, Intel Xeon).", "rev-vdW-DF2 force constants of an adsorbate by finite differences in our DFT code (96 atoms): 232 s on 16 vCPUs (Intel Xeon)."]}